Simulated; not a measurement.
{"title": "The residual resistivity of NiSi (MnP type) with C on sites of Si, 12.0 for each 100 of all its sites, which is 24% of its Si sites", "composition, at.%": {"Ni": 50.0, "Si": 38.0, "C": 12.0}, "the perfect crystal": "NiSi (MnP type), Pnma (62)", "series": ["The residual resistivity of NiSi (MnP type) with C on sites of Si", "The residual resistivity of NiSi (MnP type) with defects, about 12 for each 100 of all the crystal's sites", "The residual resistivity of silicides with C on sites of Si, about 12 for each 100 of all the crystal's sites"], "method": "The Kubo–Greenwood formula, summed by our own script on the levels and velocities of plane-wave PAW DFT in VASP 6.6.1, in r²SCAN, PBEsol and LDA, all on structures that PBEsol relaxed at 520 eV on 2×2×2 k-points. Each method has one self-consistent run on each cell, on 8 other inequivalent k-points, at 400 eV, with a Gaussian smearing of 0.1 eV and the PBE PAW datasets C, Si and Ni. These cells have no spin, since PBEsol, begun with parallel moments, had kept none over 0.15 μB by the end of its relaxation, though its iterations can lose weak ones. A periodic cell conducts perfectly by itself, so each one's conductivity, as a mean over directions, was summed with an added scattering rate η of 0.1 to 0.5 eV (a Lorentzian's half width), and fitted to 1/(ρ + aη) + cη. The result is the cells' mean ρ, and the extrapolation is our own. The atoms are at rest, so it leaves out phonons, as well as grain boundaries, surfaces, spin–orbit coupling and localisation beyond the cell.", "structures found by": "Three supercells of different shapes each had 96 Ni and 96 Si sites. In each, 23 random Si atoms were replaced by C. Each cell was shaken and relaxed on the learned potential PET-MAD, and PBEsol then relaxed its atoms and its cell. The disorder is frozen in, and wasn't annealed. We didn't calculate whether the crystal would hold so much, or would hold it in this form, so a real film may instead have other defects, clusters or a second phase.", "our tests": "We compared about 680 of our results with about 3 defects for each 100 sites, in PBEsol, with the dilute limit by another method and program, which they needn't match exactly. In hosts with ample carriers, about 530 defects with no spin gave a median of 0.99 times that limit, with four fifths between 0.78 and 1.22 times, and all between 0.3 and 2.5. Another 70 weak scatterers, whose limit is under 5 µΩ·cm, gave 0.8 to 2.3 times, and 34 that were run with spin 0.2 to 1.9. In semimetals and other hosts with few carriers, 46 gave 0.1 to 3.3 times. That leaves out the cases that we call unresolved and ten whose guests lay in another place, and no larger amount was compared. The functionals share these errors, so their spread is no bound on them.", "lab check": "This method narrowly passed its lab check on crystals. r²SCAN (or PBEsol, for three with moments) was off by a factor of 1.32 on average, where our limit for passing is 1.35, against the measured residual resistivities of 21 crystals with 2 to 26% of vacancies or solutes. It gave 0.6 to 1.3 times the measured value, but 3.5 times for one nitride whose perfect crystal is unstable. It put in the right order all ten pairs that differ only in amount, and whose measured values differ by over 20%. None had interstitials or exchanged atoms, and none was of NiAl, TiN, Ru, Mo, Rh or Ir.", "doubts": ["Some of these results are doubtful; see the notes after them."], "results": {"r²SCAN": {"the residual resistivity, in µΩ·cm": 116, "the same from each cell alone, µΩ·cm": [90.9, 135, 121], "the same from η of 0.2 to 0.6 eV, µΩ·cm": 122, "the same for the perfect crystal, which should give zero, µΩ·cm": 0.9, "states at the Fermi level, per eV and atom": 0.31, "the perfect crystal's states there": 0.26}, "PBEsol": {"the residual resistivity, in µΩ·cm": 114, "the same from each cell alone, µΩ·cm": [87.6, 134, 119], "the same from η of 0.2 to 0.6 eV, µΩ·cm": 120, "the same for the perfect crystal, which should give zero, µΩ·cm": 0.9, "states at the Fermi level, per eV and atom": 0.33, "the perfect crystal's states there": 0.27}, "LDA": {"the residual resistivity, in µΩ·cm": 112, "the same from each cell alone, µΩ·cm": [86.8, 133, 118], "the same from η of 0.2 to 0.6 eV, µΩ·cm": 119, "the same for the perfect crystal, which should give zero, µΩ·cm": 0.9, "states at the Fermi level, per eV and atom": 0.33, "the perfect crystal's states there": 0.27}}, "the methods' range, as % of their mean": 4, "the resistivity over the number of defects for each 100 of all the sites, µΩ·cm": {"r²SCAN": 9.7, "PBEsol": 9.5, "LDA": 9.3}, "each element's rough share of the states at the Fermi level within the atoms' spheres, in r²SCAN, %": {"Ni": 80, "Si": 13, "C": 7}, "the relaxed cells, in PBEsol": {"density, g/cm³": 6.23, "the perfect crystal's density, g/cm³": 6.09, "swelling over the perfect crystal with as many sites, % by volume (unsure by 0.5 points or more)": -6.6, "the largest principal strain of any cell against the perfect crystal, at equal volumes, % (unsure by up to 2 points)": 2.3, "rms move of the atoms from their sites, Å": 0.32, "shortest and typical distance from an atom of the first element to the nearest of the second, Å": {"C–C": [2.77, 3.0], "C–Si": [1.91, 2.6], "C–Ni": [1.82, 1.93], "Si–Si": [2.41, 2.6], "Si–Ni": [2.16, 2.26], "Ni–Ni": [2.35, 2.47]}}, "the first cell": {"vectors, Å": [[-0.01, 6.326, -11.081], [-10.012, -6.404, -5.597], [-9.98, 6.383, 5.566]], "atoms, Å": [["C", -10.98, 0.92, -3.47], ["C", -14.61, 0.85, 0.14], ["C", -13.63, 8.61, -7.94], ["C", -11.12, 3.89, -8.94], ["C", -11.23, 4.08, 2.3], ["C", -8.79, 0.68, -10.72], ["C", -6.25, 2.39, -6.2], ["C", -8.24, 2.5, -2.55], ["C", -6.08, 2.42, -0.47], ["C", -8.2, 8.93, -8.14], ["C", -5.67, 5.29, -5.45], ["C", -8.77, 3.9, -5.16], ["C", -8.34, 5.46, 3.08], ["C", -8.54, 8.82, -2.37], ["C", -16.05, 2.4, -5.97], ["C", -16.01, 5.53, -5.95], ["C", -3.69, 2.33, -2.33], ["C", -11.09, -4.01, -6.18], ["C", -13.65, 2.48, -13.28], ["C", -11.21, 2.4, -11.5], ["C", -10.56, -0.93, -5.6], ["C", -13.57, 2.13, -8.05], ["C", -16.38, 3.91, -3.45], ["Si", -14.11, 0.75, -5.09], ["Si", -13.36, 2.37, -2.28], ["Si", -11.07, 2.4, -0.34], ["Si", -10.82, 8.65, -6.01], ["Si", -11.65, 7.09, -8.97], ["Si", -14.17, 3.93, -10.56], ["Si", -13.44, 5.44, -7.86], ["Si", -11.36, 5.43, -6.2], ["Si", -13.32, 3.79, -5.25], ["Si", -13.82, 5.64, -2.36], ["Si", -10.7, 5.57, -0.49], ["Si", -11.6, 3.9, -3.24], ["Si", -14.15, 3.94, 0.42], ["Si", -3.44, -0.76, -2.26], ["Si", -1.17, 5.55, -11.65], ["Si", -14.16, 7.07, -5.07], ["Si", -3.32, 2.31, -7.85], ["Si", -1.22, 2.34, -5.76], ["Si", -11.17, 6.96, -3.22], ["Si", -9.15, -2.38, -4.94], ["Si", -8.39, -0.75, -2.16], ["Si", -5.83, 5.55, -11.64], ["Si", -6.54, -2.46, -3.29], ["Si", -8.78, 2.14, -8.01], ["Si", -6.35, 0.64, -8.8], ["Si", -9.14, 0.66, -5.16], ["Si", -6.7, 0.88, -3.2], ["Si", -9.14, 0.86, 0.43], ["Si", -5.97, 8.77, -5.83], ["Si", -6.51, 7.16, -8.79], ["Si", -9.05, 3.92, -10.63], ["Si", -8.3, 5.6, -7.83], ["Si", -6.72, 3.87, -8.83], ["Si", -8.57, 5.65, -2.3], ["Si", -5.93, 5.58, -0.5], ["Si", -6.69, 3.83, -3.16], ["Si", -9.07, 3.93, 0.42], ["Si", -15.91, 5.53, -11.55], ["Si", -6.68, 3.99, 2.38], ["Si", -9.05, 7.08, -5.11], ["Si", -6.74, 7.21, -3.18], ["Si", -9.02, 7.31, 0.6], ["Si", -18.33, 2.42, -2.28], ["Si", -15.97, 2.25, -0.44], ["Si", -16.56, 0.81, -3.35], ["Si", -9.24, 10.39, -5.17], ["Si", -18.5, 5.41, -7.82], ["Si", -16.22, 4.03, -8.73], ["Si", -3.78, 0.82, -4.97], ["Si", -1.64, 0.79, -3.3], ["Si", -4.19, 0.94, 0.55], ["Si", -11.6, 0.8, -14.16], ["Si", -3.79, 3.94, -10.78], ["Si", -3.55, 5.64, -7.75], ["Si", -11.04, -0.81, -11.67], ["Si", -1.72, 3.94, -8.77], ["Si", -4.37, 3.94, -5.07], ["Si", -13.41, -0.89, -7.73], ["Si", -11.28, -2.04, -8.8], ["Si", -13.68, -2.22, -5.18], ["Si", -13.27, -0.75, -2.28], ["Si", -11.02, 5.55, -11.65], ["Si", -11.67, -2.46, -3.3], ["Si", -4.49, 6.81, -5.3], ["Si", -10.79, 2.31, -6.13], ["Si", -11.68, 0.72, -8.83], ["Si", -9.22, -5.63, -5.15], ["Si", -8.33, 2.29, -13.35], ["Si", -5.87, 2.29, -11.57], ["Si", -16.7, 7.0, -8.71], ["Si", -9.21, -2.4, -10.68], ["Si", -8.31, -0.94, -7.95], ["Si", -5.88, -0.79, -6.04], ["Ni", -14.93, 0.76, -1.82], ["Ni", -12.3, 1.96, -4.3], ["Ni", -9.81, 2.51, -3.95], ["Ni", -12.81, 0.81, -0.53], ["Ni", -15.05, 6.84, -7.15], ["Ni", -12.38, 2.81, 1.47], ["Ni", -9.86, 2.48, 1.93], ["Ni", -12.6, 7.36, -6.82], ["Ni", -15.15, 4.02, -6.65], ["Ni", -12.38, 5.13, -9.87], ["Ni", -10.02, 5.49, -9.4], ["Ni", -12.45, 3.5, -7.38], ["Ni", -15.18, 3.85, -1.92], ["Ni", -12.53, 5.71, -4.33], ["Ni", -9.89, 5.1, -4.21], ["Ni", -12.46, 4.15, -1.1], ["Ni", -4.86, 3.79, -12.93], ["Ni", -12.36, 5.33, 1.17], ["Ni", -9.89, 5.56, 1.85], ["Ni", -12.43, 9.89, -7.16], ["Ni", -5.01, 1.15, -6.99], ["Ni", -12.48, 8.5, -4.45], ["Ni", -9.97, 8.8, -3.74], ["Ni", -12.4, 6.88, -1.16], ["Ni", -10.09, 3.69, -12.67], ["Ni", -7.53, -0.78, -4.44], ["Ni", -5.04, -0.73, -3.85], ["Ni", -7.38, 3.93, -12.13], ["Ni", -10.13, 0.25, -7.15], ["Ni", -7.57, 2.15, -10.1], ["Ni", -5.02, 2.45, -9.42], ["Ni", -7.42, 0.82, -6.66], ["Ni", -10.04, 0.95, -1.81], ["Ni", -7.45, 2.42, -4.7], ["Ni", -5.0, 2.28, -3.69], ["Ni", -7.51, 1.15, -1.13], ["Ni", -10.07, 6.95, -7.28], ["Ni", -7.37, 2.41, 0.96], ["Ni", -4.76, 2.72, 1.81], ["Ni", -7.66, 7.61, -6.84], ["Ni", -10.01, 4.04, -7.37], ["Ni", -7.52, 5.61, -10.12], ["Ni", -5.05, 5.4, -9.41], ["Ni", -7.62, 3.74, -6.65], ["Ni", -9.81, 3.75, -1.77], ["Ni", -7.43, 5.42, -4.65], ["Ni", -5.17, 5.56, -3.49], ["Ni", -7.42, 3.83, -1.06], ["Ni", -9.99, 10.42, -7.33], ["Ni", -7.55, 5.59, 1.07], ["Ni", -15.01, -0.92, -3.84], ["Ni", -7.59, 10.36, -6.69], ["Ni", -9.81, 7.52, -1.56], ["Ni", -7.62, 8.95, -4.3], ["Ni", -14.95, 2.14, -9.36], ["Ni", -7.41, 7.49, -1.01], ["Ni", -10.13, -5.35, -7.19], ["Ni", -17.43, 2.61, -4.47], ["Ni", -15.05, 2.58, -4.11], ["Ni", -17.64, 0.46, -1.27], ["Ni", -9.99, 10.15, -1.66], ["Ni", -17.61, 5.4, -10.04], ["Ni", -14.91, 5.85, -9.55], ["Ni", -17.53, 3.57, -6.77], ["Ni", -5.03, 1.1, -1.58], ["Ni", -2.67, 2.75, -4.03], ["Ni", -10.11, -3.96, -9.27], ["Ni", -2.56, 1.01, -1.18], ["Ni", -4.88, 7.5, -7.39], ["Ni", -12.34, -4.07, -4.74], ["Ni", -10.04, -4.04, -3.72], ["Ni", -12.6, 1.12, -12.12], ["Ni", -5.14, 3.73, -7.17], ["Ni", -2.59, 5.74, -9.91], ["Ni", -10.16, -0.91, -14.93], ["Ni", -2.59, 4.01, -6.54], ["Ni", -5.01, 3.7, -1.56], ["Ni", -12.72, -0.89, -10.1], ["Ni", -9.86, -0.47, -9.64], ["Ni", -12.51, -2.94, -7.02], ["Ni", -14.94, 3.9, -12.78], ["Ni", -12.23, -0.52, -4.5], ["Ni", -10.03, -0.76, -3.62], ["Ni", -12.52, 3.65, -12.19], ["Ni", -15.04, 1.03, -7.19], ["Ni", -12.34, 2.65, -9.79], ["Ni", -10.02, 1.97, -10.01], ["Ni", -12.59, 1.03, -6.76], ["Ni", -10.07, 1.09, -12.4], ["Ni", -7.62, -4.08, -4.48], ["Ni", -14.83, 2.09, 1.7], ["Ni", -7.47, 0.51, -12.03], ["Ni", -10.07, -2.45, -6.96], ["Ni", -7.39, -1.05, -10.09], ["Ni", -15.03, 5.1, -4.22], ["Ni", -7.5, -2.41, -6.48]]}, "notes_on_the_results": {"doubts": ["In the relaxation up to 12 of a cell's atoms on sites moved by over 0.6 Å, so many of its defects may have changed their form, and the name says only how they began.", "A relaxation stopped early, with forces of up to 0.20 eV/Å and pressures of up to 0.1 GPa."]}, "run_times": ["relaxations with the learned potential PET-MAD, and not DFT, 4 runs (192 atoms): 35 to 225 s each on 4 vCPUs (AMD EPYC).", "PBEsol test for moments, in VASP, 4 runs (192 atoms): 892 to 1,757 s each on 32 vCPUs (AMD EPYC).", "PBEsol relaxation, in VASP, 8 runs (192 atoms): 2,853 to 5,083 s each on 32 vCPUs (AMD EPYC, Intel Xeon).", "r²SCAN single point with optical matrix elements, in VASP, 6 runs (192 atoms): 1,373 to 3,218 s each on 32 vCPUs (AMD EPYC, Intel Xeon).", "PBEsol single point with optical matrix elements, in VASP, 6 runs (192 atoms): 1,039 to 2,874 s each on 32 vCPUs (AMD EPYC, Intel Xeon).", "LDA single point with optical matrix elements, in VASP, 6 runs (192 atoms): 980 to 1,858 s each on 32 vCPUs (AMD EPYC, Intel Xeon)."]}